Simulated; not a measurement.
{"formula": "BaOsGa3", "space_group": "Pm-3m", "property": "orbital make-up of the electronic states", "method": {"name": "r²SCAN, with Löwdin's projections of the states", "program": "our DFT code", "known_error": "In our tests on 61 crystals, our DFT code and VASP agreed within 0.05 eV on a centre and 1 point on a share nine times in ten, but another choice of orbitals often changes a share by 10 to 60% of itself, and typically moves a centre by 0.1 eV, or by 0.3 for an early metal's d and 0.7 for a metal's p."}, "notes": ["Our DFT code projects the states on free atoms' orbitals, made orthogonal by Löwdin's method, and our own script averages over energy, so counts and shares are approximate.", "A shell's centre is the mean energy of the middle 80% of its filled states, over all its element's atoms, and its marks are the means around their 10% and 90% points. Its count includes its share of the bonds, so a formally empty shell has one too.", "Energies are from the Fermi level, and states are counted down to −12 eV, or −17 for Ba 5p, Ga 4s and Ga 4p. A shell may have gaps between its marks, so its centre is a mean and needn't be a level. Weight in a distant band can pull a mark far out, and the centre too.", "Densities of states are of both spins, and are converged to about 5%, except beside narrow peaks and in dips. Those at the Fermi level are averaged over about 0.1 eV, so beside a steep edge they take in its tail.", "The rest of the states lies in shells that aren't named, such as most elements' outer s, or in no orbital, as between the atoms. Most metals' empty p shells aren't projected on, so their neighbours' counts and shares take in part of that weight.", "The empty d shell of Ba is projected on for the shares, and not for the counts.", "The d shell of Ba is wide enough to take in part of the neighbours' states, so its weight at the Fermi level can be too high.", "These states are calculated without spin–orbit coupling, which would split Ba 5p and Os 5d."], "values": {"filled_shells": {"Ba 5p": {"electrons_per_atom": 5.9, "centre_eV": -14.29, "lower_mark_eV": -14.4, "upper_mark_eV": -13.4}, "Os 5d": {"electrons_per_atom": 7.2, "centre_eV": -3.37, "lower_mark_eV": -5.6, "upper_mark_eV": -2.0}, "Ga 4s": {"electrons_per_atom": 1.3, "centre_eV": -6.79, "lower_mark_eV": -8.8, "upper_mark_eV": -4.7}, "Ga 4p": {"electrons_per_atom": 2.1, "centre_eV": -3.3, "lower_mark_eV": -8.3, "upper_mark_eV": -0.9}}, "states_at_the_fermi_level_per_eV_per_atom": 0.37, "mean_states_per_eV_per_atom_in_ranges_from_the_fermi_level": {"−1.5 to 0 eV": 0.22, "−0.3 to 0 eV": 0.36, "0 to 0.3 eV": 0.36, "0 to 1.5 eV": 0.57}, "shares_at_the_fermi_level_percent": {"Ba 5d": 45, "Ga 4p": 27, "Os 5d": 25, "the rest": 2}, "states_at_the_fermi_level_per_eV_per_atom_of_its_element": {"Ba 5d": 0.84, "Os 5d": 0.47, "Ga 4s": 0.002, "Ga 4p": 0.17}}, "structure": {"cell": {"a": 4.849}, "sites": [["Ba", "1a", 0, 0, 0], ["Os", "1b", 0.5, 0.5, 0.5], ["Ga", "3c", 0, 0.5, 0.5]], "relaxed_in": "r²SCAN", "starting_structure": "a calculated one from the Alexandria database"}, "ground_state": {"method": "r²SCAN", "program": "our DFT code", "energy_above_hull_meV_per_atom": 0, "magnetic_order": "none"}, "notes_on_the_results": {"notes": ["Within 1.5 eV of the Fermi level the density of states, per eV and atom and averaged over about 0.1 eV, is highest (1.46) at +1.20 eV. It stays above half of that from +0.98 to +1.38 eV. Within 1.5 eV of the Fermi level it is lowest (0.14) at −1.10 eV."]}, "run_times": {"this_property": ["Our DFT code, r²SCAN single point with density of states, 2 runs (5 atoms, 8×8×8 k-mesh, 14×14×14 k-mesh for the density of states): 25 s each on 4 vCPUs (Intel Xeon).", "Of these, the runs added for the analysis of the shells (methods run: r²SCAN) used 1.7 vCPU-minutes.", "Of these, the runs added for the analysis of the Fermi level (methods run: r²SCAN) used 1.7 vCPU-minutes.", "A calculation may also rest on runs that weren't added for it."]}}